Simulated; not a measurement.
{"formula": "SrAgP", "space_group": "P6_3/mmc", "property": "Seebeck coefficient against doping and temperature", "of": {"carriers": "holes"}, "method": {"name": "Boltzmann equation at a constant relaxation time, on HSE06's bands with spin–orbit coupling, as our own script fitted them to its levels and r²SCAN's", "program": "The DFT code and BoltzTraP2 26.3.1", "known_error": "In our tests on 16 doped crystals with gaps under 1 eV in r²SCAN, it missed 66 measured coefficients by 20 μV/K in the median, and nine in ten by under 70. Our checks add no k-points between the lines that a note describes, so a value can occasionally be off by several times what they show, above all where many bands cross near an edge, as in a supercell."}, "notes": ["Each mass is that of one parabolic band with as many holes and the same conductivity or Seebeck coefficient. Those are of the holes alone, and count the undoped crystal's own among them.", "The values without an axis are for grains of all orientations side by side.", "While one sign of carrier conducts, the coefficient depends on how the relaxation time changes with energy, and not on its length. The second set of values has scattering in proportion to the density of states, which in doped crystals missed measurements by more, nearly always falling short, and sometimes had the wrong sign.", "The highest power factor is sought among the dopings of 10¹⁷ to 10²¹ per cm³ that give the coefficient the carriers' own sign, and leave the Fermi level within 0.5 eV of the gap.", "Doping only moves the Fermi level in the static crystal's bands, which is crude at 10²¹ per cm³. Phonon drag and polarons are left out, and whether the crystal can be so doped or so heated isn't calculated."], "caution": "Some of these results are doubtful; see the notes after them.", "values": {"net_doping_per_cm3": [1e+18, 1e+19, 1e+20, 1e+21], "seebeck_coefficient_microvolt_per_K": {"300 K": [377, 192, 59, null], "600 K": [472, 278, 112, null], "900 K": [481, 332, 154, null]}, "seebeck_coefficient_with_scattering_by_density_of_states_microvolt_per_K": {"300 K": [310, 141, 30, null], "600 K": [410, 220, 65, null], "900 K": [447, 270, 97, null]}, "seebeck_coefficient_by_axis_microvolt_per_K": {"a": {"300 K": [378, 192, 59, null], "600 K": [473, 278, 112, null], "900 K": [485, 333, 155, null]}, "c": {"300 K": [371, 186, 56, null], "600 K": [465, 271, 105, null], "900 K": [436, 321, 142, null]}}, "conductivity_over_relaxation_time_1e18_per_ohm_m_s": {"300 K": [0.13, 1.3, 12, null], "600 K": [0.12, 1.2, 11, null], "900 K": [0.13, 1.1, 11, null]}, "conductivity_over_relaxation_time_by_axis_1e18_per_ohm_m_s": {"a": {"300 K": [0.18, 1.8, 16, null], "600 K": [0.17, 1.7, 16, null], "900 K": [0.18, 1.6, 15, null]}, "c": {"300 K": [0.032, 0.32, 2.7, null], "600 K": [0.029, 0.29, 2.5, null], "900 K": [0.03, 0.26, 2.3, null]}}, "undoped_seebeck_coefficient_microvolt_per_K": {"600 K": 387, "900 K": 268}, "undoped_seebeck_coefficient_with_scattering_by_density_of_states_microvolt_per_K": {"600 K": 530, "900 K": 456}, "undoped_seebeck_coefficient_by_axis_microvolt_per_K": {"a": {"600 K": 413, "900 K": 290}, "c": {"600 K": null, "900 K": null}}, "undoped_conductivity_over_relaxation_time_1e18_per_ohm_m_s": {"600 K": 0.0012, "900 K": 0.049}, "undoped_conductivity_over_relaxation_time_by_axis_1e18_per_ohm_m_s": {"a": {"600 K": 0.0016, "900 K": 0.067}, "c": {"600 K": 0.00033, "900 K": 0.014}}, "undoped_carriers_of_each_sign_per_cm3": {"600 K": 7100000000000000.0, "900 K": 3.3e+17}, "fermi_level_below_the_valence_band_top_eV": {"300 K": [-0.04, 0.03, 0.18, null], "600 K": [-0.14, -0.02, 0.17, null], "900 K": [-0.27, -0.09, 0.14, null]}, "conductivity_mass_in_electron_masses": {"300 K": [0.22, 0.22, 0.24, null], "600 K": [0.23, 0.23, 0.25, null], "900 K": [0.24, 0.25, 0.26, null]}, "seebeck_mass_in_electron_masses": {"300 K": [0.4, 0.42, 0.43, null], "600 K": [0.42, 0.43, 0.44, null], "900 K": [0.44, 0.44, 0.46, null]}, "highest_power_factor_over_relaxation_time_1e10_W_per_m_K2_s": {"300 K": 5.3, "600 K": 14, "900 K": 26}, "doping_at_that_power_factor_per_cm3": {"300 K": 2e+19, "600 K": 7e+19, "900 K": 1e+20}, "seebeck_coefficient_at_that_power_factor_microvolt_per_K": {"300 K": 130, "600 K": 135, "900 K": 137}, "gap_of_these_bands_eV": 0.89}, "structure": {"cell": {"a": 4.407, "c": 8.321}, "sites": [["Sr", "2a", 0, 0, 0], ["Ag", "2c", "1/3", "2/3", 0.25], ["P", "2d", "1/3", "2/3", 0.75]], "relaxed_in": "r²SCAN", "starting_structure": "a measured one from the Crystallography Open Database"}, "ground_state": {"method": "r²SCAN", "program": "dft", "energy_above_hull_meV_per_atom": 0, "magnetic_order": "none"}, "notes_on_the_results": {"notes": ["The bands are r²SCAN's, corrected by a fit to HSE06's own levels at 40 k-points. Near the edges the fit misses a point that is left out of it by about 3 meV, on average.", "The bands have a gap of 0.89 eV, against a gap of 0.58 eV in r²SCAN with spin–orbit coupling.", "Within 0.3 eV of their top, the valence bands have maxima at Γ (one valley) and at Γ (one valley, 0.02 eV lower).", "The sums count the calculated bands' states within 1.2 eV of the band edges, with BoltzTraP2's limit on the Fermi function's argument (fd._FD_XMAX) set to 60. For the second set, our script finds the mean squared velocity at each energy in bins of 0.005 meV, on up to eight randomly shifted k-meshes.", "BoltzTraP2 interpolated the bands from 364 k-points that symmetry leaves distinct, and misses further points near the edges by about 1 meV. The crystal's lattice planes lie up to 8.3 Å apart, so each k-point near a band edge was put on a line of 20 across the zone, at right angles to those planes. As a check, the sums were repeated with lines of half as many, and with a Fourier series that is smoother from one line to the next, each time with other random shifts. That changes the given tables of Seebeck coefficients and conductivities by 2% or less, with a coefficient's size taken as at least 86 μV/K and at most 500. Any that it changes by over 5%, or doesn't give, is null, as is an axis's coefficient wherever its conductivity is. So is any mass or power factor that rests on one, or itself changes by over 10%, or whose best doping isn't settled.", "The undoped crystal's own electrons and holes change the coefficient by 10 μV/K or more up to 10¹⁸ per cm³ at 900 K, and the second set's often at heavier doping and lower temperature too. Those values hang on the gap, and on giving electrons and holes the same relaxation time.", "The undoped values hang on the gap, and the coefficient above all on the assumption that electrons and holes have the same relaxation time. At 600 K they hold only for a perfect crystal, since a real one's defects can outnumber so few carriers. At 300 K so few carriers cross the gap that they aren't given.", "A Seebeck coefficient is also null where the Fermi level would lie over 0.5 eV beyond the gap, which wasn't calculated.", "The remaining notes are on the crystal's structure and ground state.", "At its size, the gap in r²SCAN is typically 20 to 40% too narrow, by our tests, and can be under half the real one."]}, "run_times": {"this_property": ["r²SCAN+SOC single point with band energies, 5 runs (6 atoms, 196 k-points): from 6 s (bands at 36 k-points) to 38 s (bands at 119 k-points) on 16 vCPUs, summing to 1.7 min.", "r²SCAN+SOC single point with band energies, 2 runs (6 atoms, 196 k-points): 14 s (bands at 10 k-points) and 15 s (bands at 12 k-points) on 4 vCPUs (AMD EPYC).", "Gaussian-process model of a hybrid's correction to the bands, 3 runs: 2 s each on 4 vCPUs (Intel Xeon), summing to 6 s.", "HSE06+SOC single point with band energies, 2 runs (6 atoms, 75 k-points, light settings): 65 s (bands at 12 k-points) and 70 s (bands at 18 k-points) on 16 vCPUs (AMD EPYC).", "BoltzTraP2, band interpolation and Boltzmann transport, 3 runs (6 atoms, 7 bands): from 25 s to 41 s (both of those: 364 irreducible k-points) on 4 vCPUs (AMD EPYC), summing to 1.7 min.", "BoltzTraP2, band interpolation and search for valleys (6 atoms, 7 bands, 132 irreducible k-points): 15 s on 4 vCPUs (AMD EPYC).", "Together these used 74 vCPU-minutes."]}}